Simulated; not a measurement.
{"formula": "CsLi(NH2)2", "space_group": "P6_222", "property": "electronic permittivity and Born charges", "method": {"name": "HSE06 perturbation theory, with the ions held, on the structure from r²SCAN", "program": "dft", "known_error": "In our tests of HSE06 on 19 crystals without moments, the electronic permittivity was typically 2% from the measured one, and at worst 35% too low, but no tested crystal was molecular or hydrogen-bonded."}, "notes": ["The indices and the reflectance, at normal incidence, hold well below the gap and above the vibrations, and the polarisability is by Clausius and Mossotti's relation. A single permittivity is a mean over directions, and the single index and the reflectance follow from the mean electronic permittivity. The principal indices are listed lowest first, and the birefringence is their spread.", "Tensors have x along a and y in the plane of a and b, and a Born tensor is that of the atom at its site's listed position, with a row for each direction of the field.", "The structure's stability wasn't tested in HSE06.", "The remaining notes are on the crystal's structure and ground state.", "The gap in r²SCAN is typically 20 to 30% too narrow, by our tests."], "values": {"electronic_permittivity": 2.8, "refractive_index": 1.67, "principal_refractive_indices": [1.654, 1.654, 1.708], "birefringence": 0.054, "reflectance_below_the_gap": 0.063, "electronic_polarisability_Å3_per_formula_unit": 8.56, "electronic_permittivity_tensor": [[2.74, 0, 0], [0, 2.74, 0], [0, 0, 2.92]], "born_charges_e": [{"site": "Cs", "mean": 1.25, "tensor": [[1.46, 0, 0], [0, 1.04, 0], [0, 0, 1.26]]}, {"site": "Li", "mean": 0.98, "tensor": [[1.07, 0, 0], [0, 0.82, 0], [0, 0, 1.03]]}, {"site": "N", "mean": -1.26, "tensor": [[-1.2, 0, -0.31], [0, -1.01, 0], [-0.43, 0, -1.57]]}, {"site": "H", "mean": 0.07, "tensor": [[0.06, 0.19, 0.16], [0.2, -0.06, -0.13], [0.19, -0.18, 0.21]]}]}, "structure": {"cell": {"a": 6.319, "c": 8.3}, "sites": [["Cs", "3c", 0.5, 0, 0], ["Li", "3b", 0, 0, 0.5], ["N", "6i", 0.1439, 0.2878, 0], ["H", "12k", 0.0957, 0.4039, 0.052]], "relaxed_in": "r²SCAN", "starting_structure": "a calculated one from the Materials Project"}, "ground_state": {"method": "r²SCAN", "program": "dft", "energy_above_hull_meV_per_atom": 0, "magnetic_order": "none"}, "run_times": {"this_property": ["HSE06 single point (24 atoms, 3×3×3 k-mesh): 15 s on 16 vCPUs (AMD EPYC).", "HSE06 DFPT permittivity and Born charges with their ground state (24 atoms, 3×3×3 k-mesh, further k-points of its own for the field's response): 32 s on 32 vCPUs (AMD EPYC).", "Together these used 21 vCPU-minutes."]}}